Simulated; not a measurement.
{"formula": "Mg2Ag5Zn2", "space_group": "P-6m2", "property": "optical response and colour of a metal", "method": {"name": "r²SCAN", "program": "dft", "known_error": "In our tests on 21 metals, its reflectance near 633 nm missed the measured one by 4 percentage points in the median, but by 19 to 28 in copper, TiN and AuAl₂, and in an earlier test by 38 in VN."}, "notes": ["The spectrum is that of independent particles, without local fields or spin–orbit coupling. The free electrons' damping isn't calculated, but taken as 0.1 eV. The transitions between bands are smeared by 0.1 eV, and their lifetimes, which would smooth peaks and dips, are left out.", "A reflectance is a flat surface's at normal incidence, and the colour is that of its mirror reflection in daylight. They and ε are means over polarisations. The film is free-standing and has that mean ε, and the sunlight is AM1.5G. The sphere is far smaller than the wavelength, and a value for a range is a mean over photon energy. The dip is the lowest clear local minimum from 390 to 750 nm, and its place is only rough.", "r²SCAN puts the filled d bands of Ag too high, so any transitions from them begin too low, in a true metal by some tenths of an eV.", "The lowest plasmon is taken as the first energy at which ε₁ rises through zero with an ε₂ under 2, or under 5 if that zero is sharp. The strongest peak of energy loss can lie far higher."], "values": {"unscreened_plasma_energy_of_free_electrons_eV": 7.92, "least_unscreened_plasma_energy_over_polarisations_eV": 7.14, "polarisation_of_plasmon_and_onset": "across c", "lowest_plasmon_eV": 7.75, "interband_onset_eV": null, "reflectance_percent": {"450 nm": 66, "550 nm": 79, "633 nm": 81, "650 nm": 81}, "permittivity_at_633_nm": {"ε1": -21, "ε2": 14}, "dip_in_reflectance": {"wavelength_nm": 410, "reflectance_percent": 65}, "interband_ε2": {"0.5 eV": 43, "0.75 eV": 31, "1 eV": 9.5, "1.25 eV": 9.1, "1.5 eV": 19, "2 eV": 12, "3 eV": 7.4, "5 eV": 2.8}, "plasmonic_quality_−ε1/ε2_at_633_nm": 1.6, "colour_CIELAB": {"L*": 91, "a*": -1, "b*": 9, "C*": 9}, "sunlight_absorbed_by_an_opaque_piece_percent": 20, "daylight_through_a_10_nm_film_percent": 30, "width_of_hyperbolic_range_eV": 0.0, "absorption_of_a_small_sphere_in_water_um2_per_um3": {"400 to 700 nm": 18, "700 to 1350 nm": 2.8}, "mean_interband_ε2_from_800_to_2500_nm": 19}, "structure": {"cell": {"a": 4.55, "c": 8.502}, "sites": [["Mg", "1a", 0, 0, 0], ["Mg", "1d", "1/3", "2/3", 0.5], ["Ag", "1e", "2/3", "1/3", 0], ["Ag", "2g", 0, 0, 0.3342], ["Ag", "2h", "1/3", "2/3", 0.1694], ["Zn", "2i", "2/3", "1/3", 0.3198]], "relaxed_in": "r²SCAN", "starting_structure": "a calculated one from the Alexandria database"}, "ground_state": {"method": "r²SCAN", "program": "dft", "energy_above_hull_meV_per_atom": 29, "magnetic_order": "none"}, "notes_on_the_results": {"notes": ["The free electrons' plasma energy is 7.92 eV (8.3 across c and 7.1 along c). The plasmon is given for light polarised across c, where the crystal conducts best. With the transitions between bands, the lowest plasmon lies at 7.75 eV, where that polarisation's ε₁ rises through zero and ε₂, with the free electrons' part, is 1.7. By axis, the lowest plasmons are: 7.75 eV across c and 7.76 eV (a zero at 1.46 eV is too damped) along c.", "Up to 8 eV, the mean ε₂ of the transitions between bands has a local peak of 25 at 1.7 eV. For light polarised across c, the ε₂ of the transitions between bands is already over 1 at 0.3 eV, the lowest energy that is looked at, so no onset is given. A clear window, in which it stays under 1 just above the plasmon, is looked for only where the plasmon lies under 5 eV.", "At 633 nm, depending on the polarisation, it reflects 80% across c and 82% along c, a contrast of 3 points by the unrounded values.", "The absorption of a small sphere of it in water has no strong, clear peak between 0.5 and 5 eV, but rises to 170 μm² per μm³ by 5 eV. The sphere's plasmon needs ε₁ near −3.5 and a small ε₂.", "The remaining notes are on the crystal's structure and ground state.", "The crystal's relaxation began in space group Amm2 with 9 atoms in the primitive cell, and ended within 0.03 Å of the higher symmetry of space group P-6m2."]}, "run_times": {"this_property": ["r²SCAN single point with independent-particle optics (9 atoms, 500 k-points, 118 bands, k·p interpolation between the k-points): 2.5 min on 4 vCPUs (AMD EPYC)."]}}